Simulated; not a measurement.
{"formula": "CsHgNiCl6", "space_group": "C2", "property": "altermagnetism and spin splitting", "method": {"name": "r²SCAN+U+rVV10 (U = 2.4 eV on Ni)", "program": "dft", "known_error": "Its classing of a given order agreed with a second analysis for all 137 antiferromagnets in our tests, so it is as sure as the calculated order and structure."}, "notes": ["These values belong to the calculated collinear order, which may well not be the real one, and another order would have others.", "In the calculated order, spins are opposed in half of the Ni–Ni pairs at 6.33 Å and in all at 6.71 Å. The real crystal's pattern can be another.", "The values leave out spin–orbit coupling.", "The remaining notes are on the crystal's structure and ground state.", "The ground state's two gaps alone don't show whether spin–orbit coupling has inverted the bands.", "In our tests on five chlorides and bromides, the gap in r²SCAN with a U was up to 1.5 eV too narrow.", "r²SCAN+U+rVV10 can choose the wrong magnetic order, or give one to a crystal that really has none."], "caution": "The crystal's structure or ground state is in some doubt; see the notes after the results.", "structure": {"cell": {"a": 6.715, "b": 10.731, "c": 7.775, "beta": 92.65}, "sites": [["Cs", "2a", 0, 0, 0], ["Hg", "2b", 0, 0.6797, 0.5], ["Ni", "2b", 0, 0.336, 0.5], ["Cl", "4c", 0.1303, 0.4976, 0.6824], ["Cl", "4c", 0.1626, 0.1987, 0.6931], ["Cl", "4c", 0.2055, 0.8335, 0.6754]], "relaxed_in": "r²SCAN+U+rVV10 (U = 2.4 eV on Ni)", "starting_structure": "a calculated one from the Alexandria database"}, "values": {"is_altermagnet": false, "largest_spin_moment_within_a_sphere_μB": 1.62}, "ground_state": {"method": "r²SCAN+U+rVV10", "program": "dft", "energy_above_hull_meV_per_atom": 130, "magnetic_order": "antiferromagnetic", "kind_of_order_is_decided_in_this_method": false}, "notes_on_the_results": {"notes": ["It isn't an altermagnet, since a translation takes one spin's atoms to the other's, which makes the two spins' bands the same at every k-point. None of the orders that were searched is one.", "The remaining notes are on the crystal's structure and ground state.", "The magnetic order is undecided, since the lowest states are too close to rank with confidence.", "The gap depends on the order: in r²SCAN+U+rVV10 and on the same k-points, another state, with a net moment of 1.0 μB per formula unit, has a gap that is 0.11 eV narrower."]}}